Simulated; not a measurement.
{"material": "I4/mmm Pt₂Si(112) on Pm-3m LaCd(110)", "family": "joints between two conductors", "design": {"substrate": "LaCd", "film": "Pt2Si", "fit": 1}, "method": "One abrupt interface between two stoichiometric slabs in vacuum, at 0 K, with the film strained to the substrate. Indices are on the axes of each space group's standard setting. Each crystal was relaxed beforehand in r²SCAN+rVV10 in VASP. The learned potential PET-MAD ranked its faces and endings, and with D3 chose the arrangement, and but for magnetic metals and some other magnets set the film's thinning and inner displacements and each slab's far face, which DFT holds as they are. r²SCAN+rVV10 in our DFT code (PAW, 480 eV, dipole correction) relaxed up to 6 Å on each side of the interface, and the same atoms of each slab alone, for up to three pairs of endings. The values are those of the pair with the highest work of separation less the cost of its two cuts, which is the potential's less what the bare slabs gain in DFT.", "check_against_measurements": {"summary": "The works were compared with published values for 30 pairs. The 6 pairs of solid elements, whose values rest on estimated surface energies, were 0.27 J/m² off (root mean square), but the 24 of a metal on a carbide, nitride or boride, mostly measured as liquid drops and then raised by 28% (the median by which the solid metals' calculated surface energies exceed their liquids' measured surface tensions), were 1.3 J/m² too high on average, and their differences hardly beat predicting none (1.15 against 1.26 J/m²). The work functions of 41 faces, nearly all of elements, were 0.31 eV off, and 0.11 eV too low on average. Works between other compounds, and the distance, are unchecked. About a fifth of the library was added after this comparison: most of its magnets, ordered alloys and semimetals, every crystal of over 24 atoms, and those with Pr, Nd or a noble gas.", "properties": {"work of separation": {"bar": "missed, with an error in a change of 1.18 J/m², against a bar of 0.45 and 1.44 for predicting no change", "least_change_taken_as_resolved": "1.45 J/m²"}, "contact potential": {"bar": "missed, with an error in a change of 0.41 eV, against a bar of 0.30 and 0.82 for predicting no change", "least_change_taken_as_resolved": "0.45 eV"}}}, "warnings": ["Nothing tests how far the two crystals would react in time, or whether this interface could be grown. Other faces, endings or oxygen contents can give very different values."], "substrate": {"formula": "LaCd", "space_group": "Pm-3m", "lattice_lengths_A": [3.905, 3.905, 3.905], "face": "(110)", "cells_in_the_ending": 1, "outer_planes_before_relaxing": "LaCd, LaCd at 2.8 Å", "on_the_relaxed_bare_face": "each element's outermost atom lies at a depth of 0.0 Å for Cd and 0.0 Å for La", "bare_work_function_eV": 3.36}, "film": {"formula": "Pt2Si", "space_group": "I4/mmm", "lattice_lengths_A": [3.938, 3.938, 5.954], "face": "(112)", "cells_in_the_ending": 1, "outer_planes_before_relaxing": "Pt₂Si, Pt₂Si at 2.0 Å", "on_the_relaxed_bare_face": "each element's outermost atom lies at a depth of 0.0 Å for Si and 0.1 Å for Pt", "note": "The lattice lengths are the unstrained crystal's, and the bare levels the strained film's.", "bare_work_function_eV": 5.42}, "fit": "1 cell of Pt₂Si(112) on 1 of LaCd(110), with [11-1] along [001], in 21.6 Å² and 28 atoms; the film is strained by −0.8% and −4.2% in the plane and +2.9% along its normal", "values": {"work_of_separation_J_per_m2": 3.51, "shortest_distance_across_A": 2.94, "contact_potential_eV": 2.06}, "standard_errors": {}, "definitions": {"work_of_separation_J_per_m2": "The energy to part the interface into two relaxed slabs, with the film still strained.", "shortest_distance_across_A": "The shortest distance between an atom of the substrate and one of the film.", "contact_potential_eV": "The film's work function less the substrate's, on the bare faces that join."}, "search": ["the learned potential PET-MAD, with D3's dispersion, relaxed 32 placings, and has a work of separation of 3.67 J/m² for this one", "LaCd ends, before relaxing and in one cell of its face, in LaCd, LaCd at 2.8 Å", "Pt₂Si ends, before relaxing and in one cell of its face, in Pt₂Si, Pt₂Si at 2.0 Å"], "other_endings": [], "bonding": "shortest distance across 2.94 Å (Pt–Cd, the film's atom first); contacts within 1.17 times their covalent radii and 0.7 Å of both atoms' shortest: Pt–Cd 9.3 per nm² at 2.94 Å, Pt–La 18.5 per nm² at 3.10 Å, Si–La 9.3 per nm² at 3.40 Å", "structure": {"cell_A": [[3.905, 0.0, 0.0], [0.0, 5.523, 0.0], [0.0, 0.0, 38.4]], "symbols": "La Cd La Cd La Cd La Cd La Cd Pt Pt Si Pt Pt Si Pt Pt Si Pt Pt Si Pt Pt Si Pt Pt Si", "substrate_atoms": 10, "positions_from_the_learned_potential_A": [[3.9, 5.52, 7.32], [1.96, 2.76, 7.49], [3.9, 2.76, 10.16], [1.96, 0.0, 9.97], [0.0, 0.0, 12.84], [1.95, 2.76, 12.84], [3.9, 2.79, 15.49], [1.95, 0.04, 15.75], [0.0, 0.03, 18.73], [1.96, 2.8, 18.08], [0.07, 1.4, 31.0], [0.07, 4.18, 31.0], [2.02, 0.03, 31.08], [2.01, 4.18, 28.94], [2.01, 1.4, 28.94], [0.05, 2.79, 29.03], [0.02, 1.43, 26.89], [0.02, 4.15, 26.89], [1.97, 0.03, 26.91], [1.96, 4.19, 24.84], [1.96, 1.39, 24.84], [0.01, 2.79, 24.83], [0.0, 1.42, 22.79], [0.0, 4.16, 22.8], [1.96, 0.03, 22.72], [1.95, 4.18, 20.68], [1.95, 1.41, 20.68], [0.0, 2.79, 20.68]], "relaxed_positions_A": [[3.9, 5.52, 7.32], [1.96, 2.76, 7.49], [3.9, 2.76, 10.16], [1.96, 0.0, 9.97], [0.0, 0.0, 12.84], [1.95, 2.76, 12.84], [3.91, 2.79, 15.51], [1.96, 0.03, 15.79], [0.01, 0.03, 18.72], [1.96, 2.79, 18.11], [0.05, 1.4, 31.02], [0.05, 4.18, 31.02], [2.0, 0.03, 31.1], [1.99, 4.18, 28.97], [1.99, 1.4, 28.96], [0.03, 2.79, 29.06], [0.0, 1.43, 26.92], [0.0, 4.15, 26.92], [1.95, 0.03, 26.93], [1.96, 4.19, 24.86], [1.96, 1.39, 24.86], [0.0, 2.79, 24.86], [0.01, 1.43, 22.81], [0.01, 4.15, 22.81], [1.96, 0.03, 22.74], [1.96, 4.18, 20.7], [1.96, 1.4, 20.7], [0.01, 2.79, 20.71]], "largest_force_eV_per_A": 0.025}, "run_times": ["structure search with the learned potential PET-MAD and D3 (28 atoms): 88 s on 16 vCPUs (AMD EPYC).", "r²SCAN+rVV10 relaxation of a slab in our DFT code, 3 runs (10 to 28 atoms): 22 to 44 s each on 16 vCPUs (AMD EPYC).", "r²SCAN+rVV10 single point of a slab in our DFT code, 3 runs (10 to 28 atoms): 10 to 63 s each on 16 vCPUs (AMD EPYC)."]}